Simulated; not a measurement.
{"formula": "BaSn2Ge2", "space_group": "I4/mmm", "property": "Bader charges", "method": {"name": "r²SCAN, with Bader's analysis of the density", "program": "our DFT code", "known_error": "In our tests on over 100 crystals, our DFT code's and VASP's mean charges of an element differed by 0.01 e in the median, and by about 0.3 e at most, in perchlorates, where our DFT code's match a calculation with all the electrons."}, "notes": ["A Bader charge is not an oxidation state: in a salt it's usually smaller, and in an alloy it also counts how the atoms share the space.", "Our own script averages the atoms' charges, and gives any maximum of the density on a bond between two like atoms of a non-metal or metalloid to those atoms.", "Electrons between the atoms, as in an electride, count as an atom's unless the density has a maximum there.", "The values leave out spin–orbit coupling."], "structure": {"cell": {"a": 5.045, "c": 11.244}, "sites": [["Ba", "2a", 0, 0, 0], ["Sn", "4d", 0, 0.5, 0.25], ["Ge", "4e", 0, 0, 0.3757]], "relaxed_in": "r²SCAN", "starting_structure": "a calculated one from the Alexandria database"}, "values": {"mean_charges_e": {"Ba": 1.28, "Sn": -0.14, "Ge": -0.51}, "mean_basin_volumes_Å3": {"Ba": 29.7, "Sn": 29.7, "Ge": 27.0}}, "ground_state": {"method": "r²SCAN", "program": "our DFT code", "energy_above_hull_meV_per_atom": 161, "magnetic_order": "none"}, "run_times": {"this_property": ["Our DFT code, r²SCAN single point with Bader charges (5 atoms, 600 k-points): 12 s on 4 vCPUs (AMD EPYC)."]}}